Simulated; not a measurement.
{"material": "amorphous SiO₂/largely crystalline HfO₂ with an oxide layer of 75% Ba and 25% Y", "family": "dipole layers between amorphous silica and largely crystalline hafnia", "design": {"dopant": "Ba", "codopant": "Y", "share": 25}, "added_cations_1e14_per_cm2": {"Ba": 5.44, "Y": 1.81}, "method": "Learned potentials made this structure. NEP89 quenched the two films, and PET-MAD relaxed them, and then, with every mass set to 25 u, melted the middle of the stack at 5000 K, held it at 3200 K for 4.5 ps, cooled it to 1400 K in 9 ps and then to 100 K, and relaxed it. r²SCAN at 500 eV (PAW, Γ point, dipole correction) then relaxed it for up to 12 steps, towards 0.12 eV/Å. Atoms tagged 0 stayed where the potentials put them, and those tagged 2 moved as one body. The undoped stacks' and crystalline oxides' values were calculated beforehand in the DFT code, with the same PAW files. A threshold shift is the vacuum step of a blank, which is the same stack with a layer of HfO₂, less this stack's.", "check_against_measurements": "This method missed its check: for six elements, differences between mean shifts were 0.32 V off, where 0.25 was allowed and predicting no change gives 0.44. That supports a large change's direction, and not its size. The other quantities are unchecked. No measured shift was compared for Ba. Measured with Y alone, in other stacks: −0.14 V for 0.1 nm of its oxide, and −0.22 V for 0.7 nm (Zheng et al., IEEE Transactions on Electron Devices, 2022).", "limits": "There is no silicon channel, gate metal or fixed charge, and the layer was put at the interface by hand. The potentials have no explicit long-range electrostatics. PET-MAD's energies favour large dipoles more than r²SCAN's do, so it probably exaggerates differences between layers. The slab's free faces can set its gap. The melt's height is fixed by an assumed volume for each oxide, which the added thickness mostly repeats.", "note": "This is one small glass. Its step scatters from glass to glass by 0.6 to 1.2 V, depending on the layer, so only the mean of many is a prediction. A state's shares are as the DFT code divides it among the atoms, and another division would give other shares.", "zero_of_the_shifts": "The blank only adds HfO₂ to HfO₂, which should shift nothing, yet its vacuum step lies 0.26 ± 0.05 V from that of the stack with no layer, for an unknown cause. So the zero of these shifts is unsure by about that much, and those from the blank were mostly more negative than the measured ones.", "threshold_shift_of_all_cells_V": {"mean": -1.22, "standard_error": 0.086, "cells": 128, "mean_from_the_stack_with_no_layer": -0.955}, "r2SCAN": {"vacuum_step_hafnia_less_silica_eV": -1.684, "slab_gap_eV": 3.863, "highest_filled_state_shares": {"O": 0.95, "Si": 0.04, "Hf": 0.0, "Ba": 0.0, "Y": 0.01}, "lowest_empty_state_shares": {"O": 0.39, "Si": 0.0, "Hf": 0.61, "Ba": 0.0, "Y": 0.0}, "threshold_shift_V": 0.95, "largest_force_left_eV_per_angstrom": 0.103, "dopants": {"Ba": {"effective_coordination_number": 5.29, "oxygen_bond_angstrom": 2.695, "share_of_its_oxygens_on_Si": 0.35, "share_of_its_oxygens_on_Hf": 0.6}, "Y": {"effective_coordination_number": 5.21, "oxygen_bond_angstrom": 2.235, "share_of_its_oxygens_on_Si": 0.56, "share_of_its_oxygens_on_Hf": 0.33}}, "Si_O_Si_bridges": 44, "oxygens_on_one_Si": 8, "O_O_bonds": 0}, "structure_from_the_learned_potentials": {"cell_angstrom": [10.5, 10.5, 29.0], "elements": "O O Si O O O O O O O Si O O O Si Si O O Si Si O O Si Si O O Si O Si Si O Si Si Si Si Si O Si Si O Si O Si O O O O O Si O O O O O O Si O O O O O O O Si O O Si O O O O O O Hf Hf Hf O O O Hf O O O O O Hf O O O Hf Hf Hf O O O Hf O O O O O Hf O O O O O O O Hf O O O O Hf O Hf O O Hf Hf O O O Hf O O O O O Hf O Hf Hf Hf Hf O Hf O O O Hf O Hf O O O O Ba O Ba Y O Ba Ba Y O O Ba Ba O", "tags": "10100010110100101111011010000011100011111111101011110000100000100001011122112221211122111112122221211212212122121111121221112222222111121112222111111111111111111", "positions_angstrom": [[8.404, 9.157, 9.79], [10.096, 2.97, 5.946], [1.26, 9.432, 11.11], [10.276, 7.886, 8.07], [8.275, 9.634, 7.426], [0.673, 5.413, 7.188], [7.929, 3.906, 10.295], [6.567, 9.819, 5.281], [1.311, 6.481, 9.642], [1.274, 0.208, 12.118], [7.968, 6.648, 6.295], [6.28, 6.344, 13.257], [10.433, 0.871, 7.491], [6.603, 4.826, 8.288], [6.548, 7.227, 11.942], [10.237, 1.318, 5.936], [1.463, 2.855, 12.758], [8.922, 10.484, 11.94], [8.099, 0.148, 10.49], [1.934, 5.332, 10.571], [8.426, 7.992, 5.44], [3.616, 2.683, 11.032], [4.25, 4.078, 11.732], [3.906, 7.888, 7.846], [3.244, 5.37, 11.596], [9.047, 0.356, 5.312], [1.273, 0.52, 8.322], [5.052, 3.951, 6.466], [8.095, 9.594, 5.814], [8.754, 8.41, 8.378], [5.447, 4.316, 10.683], [4.04, 8.874, 10.832], [3.076, 2.753, 9.482], [2.573, 0.771, 5.782], [4.541, 2.48, 6.917], [5.128, 10.182, 5.947], [2.537, 8.432, 11.349], [1.624, 1.309, 13.271], [9.267, 8.974, 12.52], [7.937, 8.034, 12.294], [6.727, 4.915, 9.917], [5.253, 8.206, 11.711], [0.173, 3.692, 12.211], [2.414, 4.236, 9.453], [0.728, 5.089, 11.617], [2.347, 10.496, 7.218], [5.907, 0.92, 14.294], [4.578, 6.407, 7.697], [9.087, 2.93, 9.722], [10.171, 2.851, 10.914], [6.907, 6.394, 10.566], [8.661, 1.372, 9.55], [7.896, 7.128, 7.864], [5.435, 1.147, 6.628], [3.135, 2.264, 6.121], [9.962, 4.317, 6.909], [6.656, 0.556, 10.985], [4.354, 2.448, 8.523], [2.32, 7.533, 7.607], [6.473, 6.124, 5.938], [8.878, 5.3, 6.185], [1.109, 0.936, 5.101], [4.216, 8.348, 9.328], [0.96, 6.769, 8.082], [9.624, 3.639, 8.356], [4.681, 8.892, 6.832], [5.628, 5.337, 7.089], [1.85, 1.82, 9.069], [3.78, 10.468, 5.023], [0.013, 8.489, 11.578], [9.622, 3.922, 13.376], [1.073, 9.945, 9.55], [5.795, 5.584, 21.967], [7.05, 2.082, 23.548], [7.399, 3.458, 17.324], [5.937, 1.864, 19.866], [8.518, 5.586, 22.153], [5.796, 2.082, 21.966], [5.758, 0.333, 23.923], [3.163, 7.304, 18.308], [5.756, 7.339, 23.922], [1.803, 0.25, 20.034], [7.69, 2.436, 19.155], [10.156, 5.984, 17.992], [0.503, 3.834, 23.915], [9.634, 7.334, 22.441], [4.705, 5.799, 18.162], [9.779, 7.323, 20.278], [7.444, 5.185, 18.561], [3.238, 0.345, 18.497], [8.694, 0.607, 18.434], [7.052, 9.081, 23.548], [10.303, 1.75, 18.078], [3.27, 2.085, 22.162], [5.798, 9.079, 21.965], [9.632, 3.834, 22.44], [0.504, 0.334, 23.915], [7.035, 7.519, 19.619], [8.52, 9.083, 22.154], [5.02, 3.82, 20.102], [9.488, 9.156, 18.279], [4.382, 7.337, 22.453], [4.845, 1.885, 18.223], [8.199, 7.332, 23.971], [2.944, 3.834, 23.975], [4.526, 9.032, 18.296], [5.756, 3.836, 23.923], [6.94, 10.487, 19.338], [8.197, 3.834, 23.967], [1.795, 9.083, 23.548], [10.348, 3.84, 20.255], [0.502, 7.334, 23.915], [1.904, 9.2, 18.111], [9.773, 0.409, 20.306], [5.91, 5.73, 19.761], [7.786, 1.271, 16.766], [0.715, 2.004, 19.839], [0.546, 5.578, 21.959], [2.936, 7.251, 16.392], [1.796, 5.582, 23.547], [7.051, 5.584, 23.548], [3.074, 3.724, 16.244], [4.567, 0.3, 20.335], [2.308, 5.177, 18.731], [9.633, 0.335, 22.442], [3.268, 9.087, 22.162], [2.943, 0.335, 23.977], [3.268, 5.586, 22.161], [0.542, 2.082, 21.96], [8.199, 0.333, 23.97], [4.384, 0.335, 22.454], [3.333, 0.492, 16.517], [8.564, 7.146, 18.268], [0.584, 9.085, 19.728], [5.718, 9.002, 19.909], [4.384, 3.837, 22.451], [0.636, 1.174, 14.549], [3.768, 3.84, 18.082], [7.691, 7.521, 16.587], [0.545, 9.079, 21.96], [8.516, 2.083, 22.154], [1.797, 2.084, 23.547], [2.942, 7.334, 23.976], [0.599, 5.696, 19.73], [4.671, 3.56, 13.186], [9.604, 8.909, 14.079], [4.556, 7.284, 20.33], [1.777, 7.415, 19.854], [8.465, 1.663, 14.1], [3.171, 1.094, 13.677], [0.57, 3.346, 16.166], [4.331, 2.046, 15.336], [8.592, 4.006, 15.966], [6.184, 9.584, 16.119], [1.389, 9.311, 15.555], [5.016, 1.168, 12.222], [5.627, 3.718, 16.546], [2.413, 2.4, 18.79], [8.625, 6.2, 14.436], [4.507, 5.7, 15.028], [3.968, 10.445, 10.91]]}, "structure_after_r2SCAN": {"cell_angstrom": [10.5, 10.5, 29.0], "elements": "O O Si O O O O O O O Si O O O Si Si O O Si Si O O Si Si O O Si O Si Si O Si Si Si Si Si O Si Si O Si O Si O O O O O Si O O O O O O Si O O O O O O O Si O O Si O O O O O O Hf Hf Hf O O O Hf O O O O O Hf O O O Hf Hf Hf O O O Hf O O O O O Hf O O O O O O O Hf O O O O Hf O Hf O O Hf Hf O O O Hf O O O O O Hf O Hf Hf Hf Hf O Hf O O O Hf O Hf O O O O Ba O Ba Y O Ba Ba Y O O Ba Ba O", "tags": "10100010110100101111011010000011100011111111101011110000100000100001011122112221211122111112122221211212212122121111121221112222222111121112222111111111111111111", "positions_angstrom": [[8.401, 9.156, 9.773], [10.096, 2.97, 5.946], [1.221, 9.398, 11.061], [10.276, 7.886, 8.07], [8.275, 9.634, 7.426], [0.673, 5.413, 7.188], [7.975, 3.968, 10.308], [6.567, 9.819, 5.281], [1.31, 6.482, 9.643], [1.219, 0.174, 12.054], [7.968, 6.648, 6.295], [6.27, 6.312, 13.169], [10.433, 0.871, 7.491], [6.603, 4.826, 8.288], [6.491, 7.24, 11.884], [10.237, 1.318, 5.936], [1.505, 2.801, 12.701], [8.894, 10.487, 11.866], [8.076, 0.153, 10.423], [1.968, 5.33, 10.54], [8.426, 7.992, 5.44], [3.597, 2.686, 10.998], [4.274, 4.051, 11.696], [3.906, 7.888, 7.846], [3.287, 5.358, 11.553], [9.047, 0.356, 5.312], [1.273, 0.52, 8.322], [5.052, 3.951, 6.466], [8.095, 9.594, 5.814], [8.754, 8.41, 8.378], [5.48, 4.26, 10.66], [3.995, 8.871, 10.809], [3.064, 2.756, 9.456], [2.573, 0.771, 5.782], [4.541, 2.48, 6.917], [5.128, 10.182, 5.947], [2.502, 8.406, 11.33], [1.628, 1.25, 13.207], [9.209, 8.971, 12.44], [7.871, 8.054, 12.218], [6.731, 4.921, 9.904], [5.204, 8.244, 11.729], [0.225, 3.639, 12.161], [2.425, 4.247, 9.403], [0.776, 5.046, 11.591], [2.347, 10.496, 7.218], [5.91, 0.779, 14.115], [4.578, 6.407, 7.697], [9.083, 2.939, 9.71], [10.185, 2.813, 10.878], [6.831, 6.426, 10.501], [8.626, 1.397, 9.509], [7.896, 7.128, 7.864], [5.435, 1.147, 6.628], [3.135, 2.264, 6.121], [9.962, 4.317, 6.909], [6.614, 0.523, 10.869], [4.354, 2.448, 8.523], [2.32, 7.533, 7.607], [6.473, 6.124, 5.938], [8.878, 5.3, 6.185], [1.109, 0.936, 5.101], [4.229, 8.308, 9.333], [0.96, 6.769, 8.082], [9.624, 3.639, 8.356], [4.681, 8.892, 6.832], [5.628, 5.337, 7.089], [1.839, 1.818, 9.072], [3.78, 10.468, 5.023], [-0.033, 8.459, 11.531], [9.691, 3.866, 13.337], [1.052, 9.916, 9.511], [5.752, 5.334, 21.675], [7.007, 1.832, 23.257], [7.385, 3.237, 17.122], [5.878, 1.6, 19.57], [8.475, 5.337, 21.862], [5.753, 1.833, 21.674], [5.715, 0.084, 23.631], [3.081, 7.078, 18.043], [5.713, 7.089, 23.631], [1.736, 0.007, 19.757], [7.652, 2.178, 18.938], [10.114, 5.742, 17.693], [0.46, 3.585, 23.623], [9.591, 7.085, 22.15], [4.65, 5.592, 17.898], [9.711, 7.068, 19.99], [7.421, 4.956, 18.349], [3.183, 0.089, 18.237], [8.646, 0.369, 18.159], [7.009, 8.831, 23.257], [10.241, 1.54, 17.791], [3.227, 1.836, 21.871], [5.755, 8.83, 21.673], [9.59, 3.585, 22.149], [0.461, 0.084, 23.624], [6.977, 7.286, 19.344], [8.477, 8.834, 21.863], [4.976, 3.577, 19.806], [9.424, 8.911, 18.003], [4.339, 7.088, 22.161], [4.782, 1.619, 17.935], [8.156, 7.083, 23.68], [2.902, 3.585, 23.683], [4.47, 8.78, 17.999], [5.714, 3.587, 23.632], [6.872, 10.237, 19.017], [8.154, 3.585, 23.675], [1.752, 8.834, 23.256], [10.287, 3.599, 19.97], [0.46, 7.085, 23.624], [1.846, 8.946, 17.86], [9.714, 0.165, 20.017], [5.857, 5.508, 19.486], [7.723, 1.066, 16.524], [0.658, 1.768, 19.545], [0.503, 5.329, 21.667], [2.831, 6.998, 16.14], [1.753, 5.333, 23.255], [7.008, 5.335, 23.256], [3.07, 3.508, 16.039], [4.509, 0.043, 20.051], [2.239, 4.945, 18.458], [9.59, 0.086, 22.151], [3.225, 8.837, 21.871], [2.901, 0.086, 23.686], [3.226, 5.336, 21.869], [0.5, 1.833, 21.669], [8.156, 0.084, 23.678], [4.341, 0.086, 22.162], [3.28, 0.218, 16.276], [8.515, 6.902, 18.017], [0.518, 8.846, 19.447], [5.658, 8.761, 19.609], [4.341, 3.587, 22.16], [0.644, 1.108, 14.476], [3.724, 3.618, 17.876], [7.613, 7.255, 16.349], [0.502, 8.83, 21.669], [8.473, 1.834, 21.862], [1.754, 1.834, 23.255], [2.899, 7.085, 23.684], [0.54, 5.454, 19.45], [4.703, 3.497, 13.132], [9.502, 8.9, 14.006], [4.497, 7.055, 20.055], [1.705, 7.173, 19.6], [8.463, 1.588, 13.989], [3.179, 1.001, 13.549], [0.551, 3.371, 15.989], [4.338, 1.832, 15.244], [8.519, 3.831, 15.747], [6.185, 9.34, 15.766], [1.345, 9.139, 15.314], [5.001, 1.142, 12.111], [5.604, 3.51, 16.419], [2.372, 2.172, 18.556], [8.64, 6.092, 14.235], [4.578, 5.518, 14.945], [3.889, 10.44, 10.818]]}, "run_times": ["melt and quench of 2 cells with the learned potential PET-MAD, 64 runs (161 atoms): 1,936 to 6,638 s each on 4 vCPUs (AMD EPYC, Intel Xeon).", "r²SCAN relaxation, 128 runs (161 atoms): 107 to 960 s each on 16 vCPUs (AMD EPYC, Intel Xeon).", "HSE06 single point, 4 runs (161 atoms): 423 to 945 s each on 16 vCPUs (AMD EPYC, Intel Xeon)."]}